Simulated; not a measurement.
{"formula": "CsCuC2", "space_group": "P4_2/mmc", "property": "lattice thermal conductivity", "of": {"temperature_K": 600}, "method": {"name": "the phonons' Boltzmann equation with three-phonon, four-phonon and isotope scattering, and wave-like tunnelling between branches, on forces from r²SCAN", "program": "The DFT code, phono3py 4.13 and FourPhonon 1.3, with our own scripts for the force constants", "known_error": "In our tests near 300 K, some in PBEsol, crystals that were too anharmonic for this method or had imaginary modes came out at 0.3 to 4 times the measured value."}, "notes": ["The crystal is taken as perfectly ordered, and any mixing of its elements on one kind of site, as in a solid solution, would usually lower the conductivity, and greatly if their masses differ widely.", "Wavevectors q are in the reciprocal axes of the conventional cell.", "The remaining notes are on the crystal's structure and ground state.", "In an intermetallic compound, boride, carbide or silicide of a transition metal, the gap in r²SCAN can be too wide as well as too narrow."], "caution": "Some of these results are doubtful; see the notes after them.", "structure": {"cell": {"a": 4.906, "c": 9.311}, "sites": [["Cs", "2e", 0, 0, 0.25], ["Cu", "2b", 0.5, 0.5, 0], ["C", "4k", 0.1271, 0.5, 0.5]], "relaxed_in": "r²SCAN", "starting_structure": "a calculated one from the Materials Cloud three-dimensional crystals database, as copied in the data set Massive Atomic Diversity"}, "values": {"conductivity_W_per_m_K": null}, "ground_state": {"method": "r²SCAN", "program": "dft", "energy_above_hull_meV_per_atom": 265, "magnetic_order": "none"}, "notes_on_the_results": {"notes": ["The conductivity isn't settled, since the calculation gives its phonons a mean width of 30.0% of their frequencies, counting none as over 100%, which is too wide for the method, whose limit is 8%. That width may be the method's error, since the crystal has stiff bonds, with phonons up to 1981 cm⁻¹, and where such bonds swing, as in a molecular ion, this method can overstate four-phonon scattering. Without four-phonon scattering, whose calculated rates are unsure once they are so high, the mean width would be 4.7%. The fitted force constants give no imaginary phonon.", "The solution itself came to 1.94 W/(m K), as a mean over directions. That and the figures below may be far off, and count as no values. In our tests, crystals that were too anharmonic mostly came out at 0.4 to 0.9 times their measured conductivities, but CuI at 4 times. The force constants were fitted to the forces in 90 randomly displaced supercells, with Born charges found by perturbation theory with r²SCAN.", "By direction, the solution came to 2.77 W/(m K) in the plane of a and b, and 0.28 along c.", "The heat capacity is 1.33 MJ/(m³ K). In displacements as large as classical thermal motion's, the cubic forces are 24% of the harmonic ones. The strongest bonds set that figure, which says little of a loosely held atom. Over all the modes, most of which carry little heat, the phonons' widths are on average 30.0% of their frequencies, and would be 4.7% without four-phonon scattering. Four-phonon collisions make 41% of the scattering of those that carry the heat.", "Half of the heat is carried by phonons below 81 cm⁻¹, and nine tenths below 270, in a spectrum that reaches 1981 and whose widest gap runs from 661 to 1961. Half is carried by free paths of over 2.6 nm, in modes that hold 6.0% of the heat capacity. Half is carried by phonons that are faster than 9.1 km/s, and half by those that live longer than 0.54 ps. These medians follow whichever modes still carry the heat, so more scattering can raise them. Those figures are of the mean over directions. In the worst one, half of the heat is carried by modes that hold 0.24% of the heat capacity, and the carriers' velocities have a median component that way of 1.0 km/s, and their lifetimes a median of 6.5 ps. In the best, those are 1.3%, 9.6 km/s and 0.53 ps.", "By frequency, 54% of the heat is carried below 100 cm⁻¹, and from there, in steps of 50 cm⁻¹, the shares are 0, 15, 14 and 12%, with 5% above 300. By branch, counted from the lowest at each wavevector, the first 6 carry 4, 4, 4, 1, 1 and 1%, and the other 18 together 85%.", "These are the 8 modes with the largest shares of the heat on this mesh of 1,183 wavevectors, each with its number of equivalent wavevectors, its frequency, speed and lifetime, and their joint share: branch 10 at q = (6/13, 1/13, 1/7), ×16, 81 cm⁻¹, 14 km/s, 0.77 ps, 2.8%; branch 10 at q = (6/13, 1/13, 2/7), ×16, 80 cm⁻¹, 14 km/s, 0.73 ps, 2.6%; branch 10 at q = (6/13, 1/13, 3/7), ×16, 80 cm⁻¹, 14 km/s, 0.70 ps, 2.5%; branch 10 at q = (4/13, 1/13, 3/7), ×16, 81 cm⁻¹, 13 km/s, 0.75 ps, 2.4%; branch 10 at q = (5/13, 1/13, 3/7), ×16, 80 cm⁻¹, 13 km/s, 0.70 ps, 2.4%; branch 10 at q = (5/13, 1/13, 1/7), ×16, 81 cm⁻¹, 14 km/s, 0.66 ps, 2.3%; branch 10 at q = (5/13, 1/13, 2/7), ×16, 81 cm⁻¹, 13 km/s, 0.62 ps, 2.2%; branch 10 at q = (4/13, 1/13, 2/7), ×16, 81 cm⁻¹, 13 km/s, 0.54 ps, 1.8%. The modes nearest Γ also stand for the longer waves that the mesh misses, so their shares, and those of the lowest frequencies, depend on the mesh. The four-phonon rates are sampled at random, so the lifetime and share of a mode that is scattered mostly that way can be far off.", "It would be 95% higher without four-phonon scattering, 1% higher with one isotope of each element, and 4% lower by relaxation times, which treat every collision as resisting the flow. The rise without four-phonon scattering is more than those collisions' share suggests, partly since it rests on modes with little other scattering, which are sampled coarsely. Tunnelling between modes gives 27% of it, or 0.53 W/(m K), which is left out of the shares of the heat above. In grains of 100 nm, whose walls scatter every phonon, it is 1.86 W/(m K), or 96% as much. That includes 0.52 W/(m K) of tunnelling, which was calculated again with the walls' scattering added to the modes' widths. Of the heat in those grains, tunnelling aside, half is carried below 81 cm⁻¹ and nine tenths below 270, and the lowest three branches carry 11%. With tunnelling, the conductivity within such a grain is 2.67 W/(m K) along a, 2.67 along b and 0.24 along c. Tunnelling isn't calculated again for the mean values without four-phonon scattering and with one isotope of each element, but is held at 0.53 W/(m K).", "By the fitted force constants, the lowest optical mode at Γ is 29 cm⁻¹, moving the atoms mostly perpendicular to c, with 63% of its kinetic energy on Cu, 24% on C and 13% on Cs; and the lowest mode of the waves that double the cell, at Z, is 11 cm⁻¹, moving the atoms mostly perpendicular to c, with 74% of its kinetic energy on Cs and 19% on Cu. Under 40 cm⁻¹ the fit can be off by tens of cm⁻¹, and can hide a weak instability. A mode can be low because its atoms are heavy, so these shares needn't show which atom is held most loosely.", "At 600 K its phonons are strongly damped. Heat then also shifts their frequencies, which is left out, and can change the value by a third or more. The widths and the four-phonon share may be too high, and the conductivity too low, since the crystal has stiff bonds, with phonons up to 1981 cm⁻¹, and where such bonds swing, as in a molecular ion, this method can overstate four-phonon scattering.", "In its harmonic spectrum, by frozen waves, a mode at Γ or on the zone's boundary is too soft, beside the calculation's noise, to be sure of its frequency or that it's real."]}, "run_times": {"this_property": ["Drawing of randomly displaced supercells: 1 s on 4 vCPUs (AMD EPYC).", "r²SCAN single point, 58 runs: from 9 s (40 atoms, 6 k-points) to 31 s (40 atoms, 3×3×3 k-mesh) on 16 vCPUs (Intel Xeon), summing to 14 min.", "r²SCAN single point, 36 runs: from 12 s (24 atoms, 12 k-points) to 31 s (32 atoms, 2×2×2 k-mesh) on 4 vCPUs (AMD EPYC), summing to 16 min.", "r²SCAN DFPT permittivity and Born charges with their ground state (8 atoms, 64 k-points, 216-point k-mesh for the density and further k-points of its own for the field's response): 35 s on 4 vCPUs (AMD EPYC).", "phono3py and FourPhonon, phonon Boltzmann transport with three-phonon scattering and randomly sampled four-phonon processes, after a fit of force constants to given forces (8 atoms, 1,183 three-phonon q-points): 2.2 min on 16 vCPUs (AMD EPYC).", "Together these used 5.5 vCPU-hours."]}}